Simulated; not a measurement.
{"formula": "CsAgSnF6", "space_group": "P312", "property": "band gap", "method": {"name": "HSE06, without phonons or spin–orbit coupling, but for the values that name the coupling", "program": "dft"}, "notes": ["The change that spin–orbit coupling makes to the gap is from HSE06 made self-consistent with it.", "Coordinates of k are in the reciprocal axes of the conventional cell."], "structure": {"cell": {"a": 6.066, "c": 6.115}, "sites": [["Cs", "1a", 0, 0, 0], ["Ag", "1d", "1/3", "2/3", 0.5], ["Sn", "1f", "2/3", "1/3", 0.5], ["F", "6l", 0.4059, 0.0588, 0.6846]], "relaxed_in": "r²SCAN", "starting_structure": "a calculated one from the Alexandria database"}, "values": {"band_gap_eV": 4.64, "gap_type": "direct", "valence_top_at": "Γ", "conduction_bottom_at": "Γ", "least_direct_gap_eV": 4.64, "band_gap_with_spin_orbit_eV": 4.52, "least_direct_gap_with_spin_orbit_eV": 4.52}, "ground_state": {"method": "r²SCAN", "program": "dft", "energy_above_hull_meV_per_atom": 22, "band_gap_eV": 3.16, "band_gap_with_spin_orbit_eV": 3.05, "magnetic_order": "none"}, "notes_on_the_results": {"notes": ["The valence bands are as high at a point near k = (0, 0, 0.27), to within 0.01 eV."], "on_the_method": {"known_error": "In our tests on ten ionic halides to which it gave 4 to 6 eV, HSE06 was 1.1 to 2.6 eV narrower than the measured band gap."}}, "run_times": {"this_property": ["HSE06 single point with band energies, 2 runs (9 atoms, 3×3×3 k-mesh): 7 s (bands at 1 k-point) and 15 s (bands at 5 k-points) on 16 vCPUs (AMD EPYC).", "HSE06+SOC single point with band energies (9 atoms, 3×3×3 k-mesh, bands at 1 k-point): 74 s on 16 vCPUs (Intel Xeon).", "Together these used 26 vCPU-minutes."]}}